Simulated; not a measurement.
{"what": "Modifying a surface, as before an etch: added F, on bare RuAl(110)", "coverage": "16 F atoms in the cell, which is 16.0 per nm², or 2 for each (1×1) cell of the unreconstructed face", "series": "The coverage changes, through 1, 4, 8, 12, 16 and 24 in the cell.", "method": "Plane-wave PAW DFT in our DFT code, with a smooth cutoff centred on 570 eV, a Γ-centred 3×3 mesh, a dipole correction, and Gaussian smearing of 0.2 eV, extrapolated to zero. Slabs and gases were relaxed in r²SCAN+rVV10. RPBE and rev-vdW-DF2 are single points on the r²SCAN+rVV10 structures and lattice, and of those only rev-vdW-DF2 has dispersion. The cell keeps the untreated lattice, so a modified layer can be strained. Energies have no zero-point, thermal or spin–orbit terms, and none is a barrier. Each slab's energy had a search for lower electronic states, spin-polarised ones included. Each gas is the lowest of a few shapes, in each functional's own lowest spin, which needn't be the measured ground state.", "starting_surface": "Al₃₂Ru₃₂, over 100.2 Å². The slab was cut from the bulk crystal, with 4 atomic layers. The lowest 2 are held at the bulk's places. In r²SCAN+rVV10 this slab is slightly lower with weak magnetic moments, which may be an artefact of the functional.", "search": "Basin hopping with short anneals, on the learned potentials PET-MAD-XS and PET-MAD-S (1.6), which have no spin, tried 22,680 structures, with the added atoms on the surface, in its bonds and beneath it. From the lowest, 200 more were tried on another learned potential. The lowest structures at a neighbouring coverage (after a further search) and with other added elements were also tried here, first on a learned potential. The surface's own atoms could move, but none was added or lost. A structure didn't count if a molecule had come off, if two like added atoms had bonded, if one lay among the held atoms, or if it stood over 6 Å above the starting top. DFT calculated 20 of them and relaxed 4, with PET-MAD-S choosing the optimiser's steps. The lowest in this cell needn't be the real surface's form, nor one that it can reach.", "known_errors": "This kind's check against measurements passed for structures, and missed for energies and levels. In r²SCAN+rVV10, 25 bond lengths of adatoms on metals, Si and Ge were off by a mean 1.3% (0.03 Å), and the commonest site was right in all 30 layers, though for I on Ni(100) the lowest structure was a rebuilt one, and not the measured overlayer. It overbound H, O, Cl and I on metals by a mean 12% of the bond to the free atom (0.41 eV in 14 cases, against a mark of 8%), and by 28% in the four with a halogen. On those 14, rev-vdW-DF2 erred by 12% and RPBE by 5%. They take the lowest calculated coverage, which can be below the measured one. In r²SCAN+rVV10, eight changes of a work function, ionisation energy or electron affinity were off by a mean 38% (0.51 eV, against a mark of 25%), and 11 of 12 measured signs were right. The largest error was 87% (2.6 eV), for O on diamond, where the search found a rebuilt layer that the real surface needn't have. Against nine measured enthalpies of reactions among main-group gases, the bare electronic energies were off by a mean 2% (0.16 eV) in r²SCAN+rVV10, 8% in RPBE, 5% in rev-vdW-DF2 and 2% in HSE06. Against four of tungsten's fluorides, which also lack spin–orbit coupling, r²SCAN+rVV10 overbound by a mean 7% (0.9 eV). Removal energies haven't been checked against measurements, and aren't etch rates. They can jump by several eV between coverages, with how well the hole heals. Of about 1,600 whose remaining atoms another calculation also reached, a fifth were over 10% lower with the rest in its lowest known form. RPBE's removal energies can be far below the others'. In one test each on Si, TiN and HfO₂, relaxing the slabs in RPBE at its own volume raised them by 1, 5 and 19% (up to 0.65 eV), which closed under a fifth of that difference. A second search, twice as hard and from another seed, ended over 0.05 eV a cell above or below the first in 3 of 78 plain overlayers, and in 33 of 76 rebuilt layers. Those 33 differed by a median 3% of the mean reaction energy (0.04 eV), and four by over 10%. On the same structures and one k-point, VASP differed from our DFT code by a mean 0.7% in both 173 reaction energies (0.01 eV) and 100 removal energies (0.03 eV). Lower structures can still have been missed. A rebuilt layer's shift of levels depends on the structure that its search ended in, which all the methods share. In 76 such layers a second search moved it by a mean 22% (0.24 eV) in r²SCAN+rVV10, and by up to 2 eV, with a change of sign. It moved 78 plain overlayers' shifts by a mean 4%, and seven of those by 0.05 to 0.5 eV.", "doubts": ["Some of these results are doubtful; see the notes after them."], "lowest_structure_in_r²SCAN+rVV10": "Back bonds broken in the cell: 36. Added atoms that lie beneath a neighbour: 8. Atoms other than H, N, O, S and halogens that lie over 1.2 Å from the starting places that they best match: 4 Al (up to 4.1 Å; 4 lifted by over 1.5 Å, and at most 3.5) and 4 Ru (up to 2.5 Å). With so many moved, another matching of the atoms could give far fewer broken and new bonds. New bonds among the surface's own atoms: 14 Ru–Ru.", "reaction_energies_eV (negative is downhill)": [{"reaction": "1/2 F₂(g) → F(surface)", "mean_from_the_starting_surface": {"r²SCAN+rVV10": -4.28, "RPBE": -3.73, "rev-vdW-DF2": -4.03}, "methods_on_its_sign": "they agree", "mean_from_12_to_16_in_the_cell": {"r²SCAN+rVV10": -4.16, "RPBE": -3.64, "rev-vdW-DF2": -3.9}}, {"reaction": "F(g) → F(surface)", "mean_from_the_starting_surface": {"r²SCAN+rVV10": -5.14, "RPBE": -4.71, "rev-vdW-DF2": -5.21}, "methods_on_its_sign": "they agree"}, {"reaction": "HF(g) → F(surface) + 1/2 H₂(g)", "mean_from_the_starting_surface": {"r²SCAN+rVV10": -1.46, "RPBE": -1.03, "rev-vdW-DF2": -1.32}, "methods_on_its_sign": "they agree"}], "taking_off_an_atom": {"about": "The energy to take one atom of the surface into the gas, alone or with ligands from within 5 Å. PET-MAD-S ranked up to 12 unlike atoms that have enough within that reach, mostly with only their own and the nearest others, and DFT relaxed what the easiest of those left behind. That had no further search, so each value is an upper bound on its reaction's energy in this cell. A lone atom was taken from a modified site. Bonds and moves are net changes, since a like atom can drop into the hole. Only these products were tried.", "from_this_surface": [{"leaves_as": "Ru(g)", "its_unpaired_electrons_in_r²SCAN+rVV10": 4, "energy_eV": {"r²SCAN+rVV10": 6.74, "RPBE": 5.87, "rev-vdW-DF2": 7.07}, "methods_on_the_sign": "they agree", "bonds_cut": {"Ru–Ru": 4, "Ru–F": 1}, "atoms_tried": 1, "largest_move_of_the_rest_Å": 0.69, "doubts": ["Some of these results are doubtful; see the notes after them."], "notes_on_the_results": {"doubts": ["It's magnetic in r²SCAN+rVV10 (5.5 μB over all atoms) but hardly or not at all in RPBE, so that may be r²SCAN's known excess of magnetism."]}}, {"leaves_as": "RuF₅(g)", "its_unpaired_electrons_in_r²SCAN+rVV10": 3, "energy_eV": {"r²SCAN+rVV10": 12.09, "RPBE": 10.09, "rev-vdW-DF2": 11.58}, "methods_on_the_sign": "they agree", "bonds_cut": {"Ru–Ru": 4, "Al–F": 6, "Ru–F": 1}, "net_bonds_gained_by_the_rest": {"Al–Ru": 7, "Al–F": -1, "Ru–F": -1}, "its_ligands": "It had none of its 5 ligands, and took 5 from other atoms.", "atoms_tried": 4, "largest_move_of_the_rest_Å": 3.78, "doubts": ["Some of these results are doubtful; see the notes after them."], "notes_on_the_results": {"doubts": ["It's magnetic in r²SCAN+rVV10 (7.7 μB over all atoms) but hardly or not at all in rev-vdW-DF2, so that may be r²SCAN's known excess of magnetism."]}}, {"leaves_as": "AlF₃(g)", "its_unpaired_electrons_in_r²SCAN+rVV10": 0, "energy_eV": {"r²SCAN+rVV10": 2.88, "RPBE": 1.7, "rev-vdW-DF2": 2.35}, "methods_on_the_sign": "they agree", "bonds_cut": {"Al–F": 2}, "its_ligands": "It had 3 of its 3 ligands already.", "atoms_tried": 3, "largest_move_of_the_rest_Å": 2.19, "doubts": ["Some of these results are doubtful; see the notes after them."], "notes_on_the_results": {"doubts": ["It's magnetic in r²SCAN+rVV10 (6.5 μB over all atoms) but hardly or not at all in RPBE, so that may be r²SCAN's known excess of magnetism."]}}], "from_the_starting_surface": [{"leaves_as": "Ru(g)", "its_unpaired_electrons_in_r²SCAN+rVV10": 4, "energy_eV": {"r²SCAN+rVV10": 7.37, "RPBE": 6.73, "rev-vdW-DF2": 7.73}, "methods_on_the_sign": "they agree", "bonds_cut": {"Al–Ru": 6}, "atoms_tried": 1, "largest_move_of_the_rest_Å": 0.07, "doubts": ["Some of these results are doubtful; see the notes after them."], "notes_on_the_results": {"doubts": ["It's magnetic in r²SCAN+rVV10 (4.3 μB over all atoms) but hardly or not at all in RPBE, so that may be r²SCAN's known excess of magnetism."]}}]}, "the_modified_layer": {"about": "All in r²SCAN+rVV10, as means over each group. For the surface's own atoms, two numbers are the values before and after the modification. Bonds are judged by distance. A back bond joins two of the starting surface's atoms, other than H and terminal groups, and counts as broken once it's 25% longer or another atom has gone into it. ICOHP (more negative for a stronger covalent bond, and not a bond energy) and the bond order ICOBI come from our DFT code's own, still provisional projection, and compare only between bonds of the same elements. Bader's charges are left out where their basins are in doubt. Löwdin's depend on the projection, and show only trends.", "added_atoms": [{"atoms": "4 F, bonded to 2 Al, with at least one of those over 0.6 Å above it", "height_over_those_Å": 0.04, "Bader_charge_e": -0.94, "Löwdin_charge_e": -0.47, "F–Al": {"length_Å": 1.83, "range_Å": [1.77, 1.89], "ICOHP_eV": -4.91, "ICOBI": 0.36}}, {"atoms": "4 F, bonded to 2 Al", "height_over_those_Å": 0.56, "Bader_charge_e": -0.89, "Löwdin_charge_e": -0.47, "F–Al": {"length_Å": 1.823, "range_Å": [1.73, 1.92], "ICOHP_eV": -5.12, "ICOBI": 0.39}}, {"atoms": "4 F, bonded to 1 Al", "height_over_those_Å": 0.92, "Bader_charge_e": -0.87, "Löwdin_charge_e": -0.55, "F–Al": {"length_Å": 1.645, "ICOHP_eV": -7.61, "ICOBI": 0.63}}, {"atoms": "2 F, bonded to 1 Al, with at least one of those over 0.6 Å above it", "height_over_those_Å": -1.61, "Bader_charge_e": -0.87, "Löwdin_charge_e": -0.55, "F–Al": {"length_Å": 1.701, "ICOHP_eV": -6.52, "ICOBI": 0.5}}, {"atoms": "1 F, bonded to 1 Al and 2 Ru, with at least one of those over 0.6 Å above it", "height_over_those_Å": 0.92, "Bader_charge_e": -0.85, "Löwdin_charge_e": -0.55, "F–Ru": {"length_Å": 2.456, "ICOHP_eV": -0.72, "ICOBI": 0.09}, "F–Al": {"length_Å": 1.782, "ICOHP_eV": -5.97, "ICOBI": 0.43}}, {"atoms": "1 F, bonded to 1 Al and 1 Ru, with at least one of those over 0.6 Å above it", "height_over_those_Å": 0.5, "Bader_charge_e": -0.85, "Löwdin_charge_e": -0.55, "F–Ru": {"length_Å": 2.433, "ICOHP_eV": -0.77, "ICOBI": 0.09}, "F–Al": {"length_Å": 1.782, "ICOHP_eV": -5.97, "ICOBI": 0.43}}], "lowest_and_highest_added_atom_over_the_starting_top_Å": [1.3, 4.68], "mean_distance_to_the_nearest_like_added_atom_Å": {"F": 2.58}, "the_surface's_atoms": [{"atoms": "4 Al, bonded to 1 F of the added atoms", "rise_Å": -0.02, "Bader_charge_e": [1.72, 2.0], "change_of_Löwdin_charge_e": 0.35, "back_bonds_an_atom": {"before": 6.0, "kept": 4.0, "broken": 2.0}, "kept_back_bonds": {"to": "Ru", "length_Å": [2.571, 2.55], "ICOHP_eV": [-1.8, -1.97], "ICOBI": [0.322, 0.372]}}, {"atoms": "2 lifted Al, bonded to 4 F of the added atoms", "rise_Å": 3.55, "Bader_charge_e": [1.72, 2.63], "change_of_Löwdin_charge_e": 1.73, "back_bonds_an_atom": {"before": 6.0, "kept": 0.0, "broken": 6.0}}, {"atoms": "2 lifted Al, bonded to 6 F of the added atoms", "rise_Å": 2.58, "Bader_charge_e": [1.72, 2.65], "change_of_Löwdin_charge_e": 1.58, "back_bonds_an_atom": {"before": 6.0, "kept": 0.0, "broken": 6.0}}, {"atoms": "3 Ru, bonded to 1 F of the added atoms", "rise_Å": 0.07, "Bader_charge_e": [-1.83, 0.17], "change_of_Löwdin_charge_e": 0.22, "size_of_the_Hirshfeld_moment_μB": [0.3, 1.14], "back_bonds_an_atom": {"before": 6.0, "kept": 1.0, "broken": 5.0, "new": {"Ru": 4.0}}, "kept_back_bonds": {"to": "Al", "length_Å": [2.576, 2.906], "ICOHP_eV": [-1.68, -1.27], "ICOBI": [0.315, 0.241]}}], "broken_back_bonds_in_the_cell": 36, "the_cell's_net_and_summed_absolute_moments_μB": {"before": [0.01, 6.2], "after": [0.02, 7.7]}}, "levels_eV": {"work_function_before_and_after": {"r²SCAN+rVV10": [4.83, 5.98], "RPBE": [4.58, 5.83], "rev-vdW-DF2": [4.93, 6.18]}, "its_change": {"r²SCAN+rVV10": 1.14, "RPBE": 1.25, "rev-vdW-DF2": 1.26}}, "other_structures": {"others_that_r²SCAN+rVV10_relaxed_to_within_0.01_to_0.2_eV_a_cell": 1, "some_with_other_sites_or_bonds (which needn't be the next lowest)": [{"r²SCAN+rVV10_energy_above_this_one_eV_a_cell": 0.09, "added_atoms": "5 F bonded to 2 Al, with at least one of those over 0.6 Å above it; 4 F bonded to 1 Al and 1 Ru, with at least one of those over 0.6 Å above it; 4 F bonded to 2 Al; 3 F bonded to 1 Al. Broken bonds of the surface's own: 36. New ones: 15."}]}, "structure": {"about": "Relaxed in r²SCAN+rVV10, in Cartesian Å, and without its 32 deepest atoms.", "cell": [[11.907, 0.0, 0.0], [-5.954, 8.42, 0.0], [0.0, 0.0, 26.0]], "added": ["F 5.98 6.46 12.98", "F 0.03 6.46 12.97", "F 7.48 0.08 11.91", "F 1.52 0.08 11.90", "F 4.51 0.09 11.90", "F 10.46 0.09 11.90", "F 3.00 2.18 11.56", "F 8.96 2.18 11.56", "F 5.99 7.08 10.22", "F 0.04 7.08 10.22", "F -2.94 7.47 10.12", "F 3.01 7.47 10.12", "F 7.63 1.14 9.60", "F 1.67 1.14 9.60", "F 4.32 1.15 9.60", "F 10.27 1.15 9.60"], "others": ["Al 5.99 7.62 11.83", "Al 0.03 7.62 11.83", "Al 3.01 0.67 10.86", "Al 8.96 0.67 10.86", "Ru -1.57 6.49 8.37", "Ru 4.39 6.49 8.36", "Ru -4.39 6.49 8.36", "Ru 1.56 6.49 8.36", "Al 1.49 2.29 8.26", "Al 7.44 2.29 8.26", "Al -1.48 2.30 8.26", "Al 4.47 2.30 8.26", "Ru 0.00 4.42 8.19", "Ru 5.95 4.42 8.19", "Ru -2.98 4.42 8.18", "Ru 2.97 4.42 8.18", "Ru 0.00 6.32 6.28", "Ru 5.95 6.32 6.28", "Ru 0.00 2.07 6.26", "Ru 5.96 2.07 6.26", "Ru -2.98 6.32 6.26", "Ru 2.98 6.32 6.25", "Ru 8.93 2.08 6.25", "Ru 2.98 2.08 6.25", "Al 7.44 0.00 6.19", "Al 10.42 0.00 6.19", "Al 1.49 0.00 6.19", "Al 4.47 0.00 6.19", "Al -1.48 4.18 6.14", "Al 7.43 4.18 6.14", "Al 4.47 4.18 6.14", "Al 1.48 4.18 6.14"]}, "notes_on_the_results": {"doubts": ["It's magnetic in r²SCAN+rVV10 (7.7 μB over all atoms) but hardly or not at all in RPBE, so that may be r²SCAN's known excess of magnetism.", "Of the starting surface: It's magnetic in r²SCAN+rVV10 (6.2 μB over all atoms) but hardly or not at all in RPBE, so that may be r²SCAN's known excess of magnetism."]}, "run_times": ["r²SCAN+rVV10 relaxation of the starting surface in our DFT code, with other functionals' single points (64 atoms): 1,956 s on 16 vCPUs (AMD EPYC).", "r²SCAN+rVV10 relaxations of a gas in our DFT code, with other functionals' single points, 7 runs (1 to 6 atoms): 29 to 1,851 s each on 8 vCPUs (AMD EPYC).", "relaxations with the treatment undone, on the learned potential PET-MAD-S (1.6): 21 s on 32 vCPUs (Intel Xeon).", "r²SCAN+rVV10 relaxations of the surfaces that products leave behind, in our DFT code, with other functionals' single points, 2 runs (63 to 79 atoms): 566 to 6,601 s each on 32 vCPUs (AMD EPYC, Intel Xeon).", "basin hopping on the learned potentials PET-MAD-XS and PET-MAD-S (1.6), 3 runs (80 atoms): 1,626 to 2,114 s each on 16 vCPUs (AMD EPYC, Intel Xeon).", "random changes to structures, with no calculation: 5 s on 4 vCPUs (AMD EPYC).", "relaxations with a learned potential, and not DFT, 4 runs (80 atoms): 2 to 14 s each on one shared H100.", "r²SCAN+rVV10 relaxations of a coverage's candidates in our DFT code, with other functionals' single points (80 atoms): 15,070 s on 32 vCPUs (AMD EPYC 9755)."]}